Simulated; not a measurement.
{"formula": "C12H14FeN2O2S2", "space_group": "P-1", "property": "Bader charges", "method": {"name": "r²SCAN+rVV10, with Bader's analysis of the density", "program": "our DFT code", "known_error": "In our tests on over 100 crystals, our DFT code's and VASP's mean charges of an element differed by 0.01 e in the median, and by about 0.3 e at most, in perchlorates, where our DFT code's match a calculation with all the electrons."}, "notes": ["Sites are numbered by element in the order of the structure's list, and are given only where an element's atoms differ by 0.05 e or more.", "A Bader charge is not an oxidation state: in a salt it's usually smaller, and in an alloy it also counts how the atoms share the space.", "Our own script averages the atoms' charges, and gives any maximum of the density on a bond between two like atoms of a non-metal or metalloid to those atoms.", "The remaining notes are on the crystal's structure and ground state.", "In a crystal of molecules, the gap in r²SCAN+rVV10 was typically 35 to 45% narrower than by G₀W₀ in our tests."], "values": {"mean_charges_e": {"N": -1.17, "H": 0.06, "Fe": 1.05, "C": 0.31, "O": -1.22, "S": -0.39}, "charges_of_unlike_sites_e": {"N1": -1.31, "N2": -1.03, "H1": 0.12, "H2": 0.02, "H3": 0.07, "H4": 0.03, "H5": 0.07, "H6": 0.02, "H7": 0.02, "H8": 0.08, "H9": 0.08, "H10": 0.08, "H11": 0.08, "H12": 0.11, "H13": 0.03, "H14": 0.04, "C1": 0.0, "C2": 0.52, "C3": 0.28, "C4": 0.51, "C5": -0.03, "C6": -0.09, "C7": -0.02, "C8": 0.3, "C9": 0.31, "C10": -0.11, "C11": 1.01, "C12": 0.98}, "mean_basin_volumes_Å3": {"N": 9.6, "H": 6.3, "Fe": 8.2, "C": 9.0, "O": 20.2, "S": 27.9}}, "structure": {"cell": {"a": 7.009, "b": 7.359, "c": 13.428, "alpha": 90.08, "beta": 95.41, "gamma": 109.66}, "sites": [["N", "2i", 0.1604, 0.0462, 0.172], ["N", "2i", 0.1783, 0.2672, 0.3351], ["H", "2i", 0.0217, 0.6925, -0.0064], ["H", "2i", -0.0054, 0.5237, 0.2258], ["H", "2i", 0.1011, 0.751, 0.7449], ["H", "2i", 0.0628, 0.467, 0.4], ["H", "2i", 0.1237, 0.9279, 0.656], ["H", "2i", 0.092, 0.1685, 0.4775], ["H", "2i", 0.1194, 0.8887, 0.3776], ["H", "2i", 0.2155, 0.7198, 0.2671], ["H", "2i", 0.2926, 0.9401, 0.4878], ["H", "2i", 0.3181, 0.3592, 0.9457], ["H", "2i", 0.3228, 0.9515, 0.0747], ["H", "2i", 0.3409, 0.1526, 0.8037], ["H", "2i", 0.3294, 0.5494, 0.3929], ["H", "2i", 0.3561, 0.2891, 0.4721], ["Fe", "2i", 0.3928, 0.2652, 0.2412], ["C", "2i", 0.0057, 0.7817, 0.0541], ["C", "2i", 0.0216, 0.9848, 0.7939], ["C", "2i", 0.028, 0.8498, 0.7126], ["C", "2i", 0.1732, 0.928, 0.0983], ["C", "2i", 0.1831, 0.2468, 0.9121], ["C", "2i", 0.155, 0.5634, 0.2544], ["C", "2i", 0.1966, 0.1304, 0.8338], ["C", "2i", 0.1824, 0.4694, 0.3522], ["C", "2i", 0.2197, 0.1848, 0.4328], ["C", "2i", 0.2555, -0.0032, 0.416], ["C", "2i", 0.4119, 0.5539, 0.6905], ["C", "2i", 0.4449, 0.7397, 0.8481], ["O", "2i", 0.2797, 0.4367, 0.6452], ["O", "2i", 0.3379, 0.7408, 0.908], ["S", "2i", 0.2934, 0.4992, 0.1589], ["S", "2i", 0.4719, 0.0418, 0.343]], "relaxed_in": "r²SCAN+rVV10", "starting_structure": "a measured one from the Crystallography Open Database"}, "ground_state": {"method": "r²SCAN+rVV10", "program": "our DFT code", "energy_above_hull_meV_per_atom": 211, "magnetic_order": "none"}, "notes_on_the_results": {"notes": ["The remaining notes are on the crystal's structure and ground state.", "Its volume ends 6% smaller than in the measured structure from which it began. The calculation leaves out thermal and zero-point expansion."]}, "run_times": {"this_property": ["Our DFT code, r²SCAN+rVV10 single point with Bader charges (66 atoms, 80 k-points): 73 s on 16 vCPUs (Intel Xeon)."]}}